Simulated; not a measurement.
{"formula": "(H3O)LiSO4", "space_group": "Pna2_1", "property": "dielectric response", "method": {"name": "r²SCAN perturbation theory, at 0 K", "program": "dft", "known_error": "In our tests against measurements, in r²SCAN, electronic permittivities of main-group and closed-shell compounds were typically 4% too high (65 crystals), and static ones under 20 were 4% off (85, mostly measured at room temperature), but no tested crystal was molecular or hydrogen-bonded."}, "notes": ["Any group that turns in the real crystal, and would add to the static permittivity, is held here in one orientation.", "The indices and the reflectance, at normal incidence, hold well below the gap and above the vibrations, and the polarisability is by Clausius and Mossotti's relation. A single permittivity is a mean over directions, and the single index and the reflectance follow from the mean electronic permittivity. The principal indices are listed lowest first, and the birefringence is their spread.", "Tensors have x along a and y in the plane of a and b, and a Born tensor is that of the atom at its site's listed position, with a row for each direction of the field. An element's sites are numbered in the structure's order.", "The listed frequencies are harmonic, at Γ and transverse, with each degenerate set given once. Stability away from Γ wasn't calculated.", "The static permittivity is for a cell that keeps its shape, so it leaves out any part from a piezoelectric strain.", "The remaining notes are on the crystal's structure and ground state.", "The gap in r²SCAN is typically 20 to 30% too narrow, by our tests."], "caution": "Some of these results are doubtful; see the notes after them.", "structure": {"cell": {"a": 8.425, "b": 8.345, "c": 5.622}, "sites": [["Li", "4a", 0.1989, 0.0825, 0], ["H", "4a", 0.01, 0.1793, 0.4846], ["H", "4a", 0.0926, 0.6471, 0.923], ["H", "4a", 0.1003, 0.3388, 0.3594], ["S", "4a", 0.1891, 0.9361, 0.5024], ["O", "4a", 0.0133, 0.2995, 0.4678], ["O", "4a", 0.0221, 0.9887, 0.5301], ["O", "4a", 0.1984, 0.7753, 0.4032], ["O", "4a", 0.2319, 0.554, 0.8396], ["O", "4a", 0.2322, 0.4427, 0.2392]], "relaxed_in": "r²SCAN", "starting_structure": "a calculated one from the Materials Cloud three-dimensional crystals database, as copied in the data set Massive Atomic Diversity"}, "values": {"static_permittivity": 6.08, "electronic_permittivity": 2.23, "ionic_permittivity": 3.84, "refractive_index": 1.49, "principal_refractive_indices": [1.468, 1.501, 1.513], "birefringence": 0.045, "reflectance_below_the_gap": 0.039, "electronic_polarisability_Å3_per_formula_unit": 6.87, "static_permittivity_tensor": [[6.62, 0, 0], [0, 6.6, 0], [0, 0, 5.01]], "electronic_permittivity_tensor": [[2.25, 0, 0], [0, 2.29, 0], [0, 0, 2.15]], "born_charges_e": [{"site": "Li", "mean": 1.1, "tensor": [[1.05, 0.16, -0.04], [0.15, 1.08, -0.05], [0, 0.11, 1.18]]}, {"site": "H1", "mean": 0.76, "tensor": [[0.28, -0.36, 0.09], [-0.05, 1.57, -0.2], [0.06, -0.22, 0.44]]}, {"site": "H2", "mean": 0.88, "tensor": [[1.51, -0.77, -0.33], [-0.84, 0.8, 0.18], [-0.03, -0.04, 0.34]]}, {"site": "H3", "mean": 0.82, "tensor": [[1.1, 0.53, -0.53], [0.52, 0.61, -0.31], [-0.6, -0.38, 0.75]]}, {"site": "S", "mean": 3.43, "tensor": [[3.41, -0.01, -0.04], [-0.19, 3.44, -0.27], [0.12, -0.06, 3.46]]}, {"site": "O1", "mean": -1.19, "tensor": [[-1.43, 0.31, 0.08], [0.16, -1.44, 0.35], [0.25, 0.26, -0.71]]}, {"site": "O2", "mean": -1.48, "tensor": [[-2.1, 0.42, 0.09], [0.39, -1.41, 0.11], [0.03, 0.09, -0.93]]}, {"site": "O3", "mean": -1.3, "tensor": [[-0.88, 0.17, 0], [0.22, -1.97, -0.28], [0.01, -0.33, -1.05]]}, {"site": "O4", "mean": -1.52, "tensor": [[-1.55, 0.68, -0.15], [0.62, -1.61, 0.46], [-0.25, 0.48, -1.4]]}, {"site": "O5", "mean": -1.51, "tensor": [[-1.37, -0.21, 0.62], [-0.24, -1.07, 0.17], [0.68, 0.06, -2.08]]}], "infrared_active_frequencies_cm-1": [75, 76, 86, 97, 98, 103, 113, 132, 133, 136, 137, 157, 158, 169, 185, 192, 198, 199, 237, 255, 257, 286, 296, 305, 308, 330, 336, 385, 397, 398, 415, 423, 442, 447, 456, 465, 496, 497, 498, 600, 604, 605, 615, 625, 631, 638, 638, 650, 715, 717, 730, 803, 804, 810, 873, 877, 892, 982, 983, 984, 1018, 1046, 1047, 1080, 1093, 1095, 1111, 1113, 1130, 1200, 1200, 1232, 1627, 1642, 1659, 1671, 1682, 1684, 2528, 2552, 2628, 2858, 2862, 2891, 2989, 2989, 3008], "permittivity_that_each_adds": [0.06, 0.06, 0.02, 0.02, 0.02, 0.09, 0.02, 0.01, 0.11, 0.01, 0.0, 0.08, 0.0, 0.0, 0.0, 0.01, 0.34, 0.24, 0.19, 0.21, 0.0, 0.0, 0.31, 0.02, 0.04, 0.16, 0.26, 0.07, 0.2, 0.03, 0.07, 0.07, 0.0, 0.1, 0.05, 0.03, 0.0, 0.0, 0.04, 0.02, 0.0, 0.0, 0.04, 0.0, 0.03, 0.02, 0.0, 0.01, 0.01, 0.01, 0.0, 0.03, 0.02, 0.0, 0.04, 0.0, 0.0, 0.02, 0.01, 0.03, 0.08, 0.06, 0.04, 0.0, 0.0, 0.05, 0.01, 0.05, 0.01, 0.07, 0.01, 0.0, 0.0, 0.0, 0.0, 0.0, 0.0, 0.0, 0.0, 0.08, 0.04, 0.02, 0.05, 0.02, 0.01, 0.0, 0.0], "other_optical_frequencies_cm-1": [25, 87, 120, 129, 142, 164, 202, 248, 294, 317, 387, 431, 471, 487, 606, 631, 648, 725, 806, 884, 992, 1031, 1109, 1140, 1230, 1629, 1673, 2583, 2951, 2984], "highest_polar_longitudinal_frequency_cm-1": 3019}, "ground_state": {"method": "r²SCAN", "program": "dft", "energy_above_hull_meV_per_atom": 10, "magnetic_order": "none"}, "notes_on_the_results": {"notes": ["Of the 3.84 that the ions add to the mean permittivity, 0.34 comes from the vibration at 198 cm⁻¹ (kinetic energy 86% O) and 0.31 from that at 296 cm⁻¹ (84% O). The lowest vibration that adds 0.1 or more is at 133 cm⁻¹ (91% O), and adds 0.11. The polar vibrations' mean frequency, weighted by what each adds and taken over inverse squares, is 229 cm⁻¹. That leaves out those under 76 cm⁻¹, which together add only 0.06.", "The lowest optical vibration's kinetic energy is 80% O and 14% S, and the highest one's 97% H.", "The lowest vibration at Γ, at 25 cm⁻¹, is too near zero to tell whether the crystal would distort.", "A proton lies in a short hydrogen bond, which harmonic vibrations describe poorly."]}, "run_times": {"this_property": ["r²SCAN DFPT Γ-point phonons, permittivity and Born charges with their ground state (40 atoms, 24 k-points, further k-points of its own for the field's response): 3.0 min on 4 vCPUs (AMD EPYC 9R45)."]}}